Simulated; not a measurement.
{"formula": "Fe4B6O12S", "space_group": "Cm", "property": "magnetic ground state among collinear orders", "method": {"name": "r²SCAN+U (U = 2.5 eV on Fe)", "program": "dft", "known_error": "On oxides and halides with a U in our tests, it told rightly whether a magnet has a net moment or is an antiferromagnet in 158 of 184, missed measured ordered moments by 0.3 μB on average, and gave an order to 10 of 11 that really have none. Its competing phases and elements may have used any of our builds. Put on one zero, their energies agreed within 0.13 meV per atom in nine of ten, but about one magnetic run in fifty ended in another state."}, "notes": ["The moments are spins alone, and a site's is that within a sphere whose radius is about 0.4 of its atom's shortest bond.", "A label such as Fe1 counts that element's sites, in the structure's order.", "In our tests on oxides, the gap in r²SCAN with a U missed measured ones by 0.5 eV on average, and was about as often too wide as too narrow.", "With a U, an order of the d orbitals can distort a crystal far more than it really does."], "caution": "Some of these results are doubtful; see the notes after them.", "values": {"magnetic_order": "ferrimagnetic", "kind_of_order_is_decided_in_this_method": true, "net_moment_μB_per_formula_unit": 0.0, "site_moments_μB": {"Fe1": 3.33, "Fe2": -3.33, "Fe3": [3.34, -3.34], "O6": 0.03, "O7": -0.03, "O5": [0.04, -0.04], "O3": [0.02, -0.02], "O2": 0.03, "O1": -0.03}, "list_of_orders": [{"order": "the ground state's order (spins opposed in all of the Fe1–Fe2 pairs at 3.80 Å and half of the Fe1–Fe3 pairs at 3.81 Å)", "energy_meV_per_magnetic_atom": -17.5}, {"order": "spins opposed in all of the Fe1–Fe2 pairs at 3.80 Å, all of the Fe1–Fe3 pairs at 3.81 Å and all at 4.15 Å", "energy_meV_per_magnetic_atom": -16.7}, {"order": "spins opposed in all of the Fe1–Fe2 pairs at 3.80 Å, all of the Fe1–Fe3 pairs at 3.81 Å and none at 4.15 Å", "energy_meV_per_magnetic_atom": -16.2}, {"order": "parallel spins", "energy_meV_per_magnetic_atom": 0}]}, "structure": {"cell": {"a": 7.711, "b": 10.853, "c": 6.677, "beta": 124.85}, "sites": [["Fe", "2a", 0, 0, 0], ["Fe", "2a", 0.3439, 0, 0.6909], ["Fe", "4b", 0.0194, 0.3253, 0.3426], ["B", "4b", 0.2242, 0.3742, 0.0982], ["B", "4b", 0.3497, 0.2492, 0.8458], ["B", "4b", 0.4743, 0.3739, 0.5949], ["O", "2a", 0.0579, 0, 0.6282], ["O", "2a", 0.7781, 0, 0.0664], ["O", "4b", 0.1413, 0.2106, 0.6323], ["O", "4b", 0.2823, 0.3507, 0.3482], ["O", "4b", 0.3475, 0.2871, 0.0564], ["O", "4b", 0.4188, 0.3559, 0.7705], ["O", "4b", 0.494, 0.1417, 0.9264], ["S", "2a", 0.3467, 0, 0.3446]], "relaxed_in": "r²SCAN+U (U = 2.5 eV on Fe)", "starting_structure": "a guess, made by putting other elements into another crystal's structure, and relaxing or resizing it with learned potentials"}, "ground_state": {"method": "r²SCAN+U", "program": "dft", "energy_above_hull_meV_per_atom": 0}, "notes_on_the_results": {"notes": ["By their coarse meshes of k-points, the list's energies can be several meV off.", "The crystal's structure is within 0.1 Å of space group I-43m.", "The crystal's relaxation began in space group I-43m with 23 atoms in the primitive cell, and didn't keep that symmetry.", "One compound that might be among its lowest competing phases, Fe₇S₈ (from the Materials Project, space group P3_121, with 45 atoms in its primitive cell), went uncalculated, so the energy above the hull may be too low.", "Its opposed Fe moments are equal, as in an antiferromagnet, and it counts as ferrimagnetic only because no symmetry relates their sites. Spins are opposed in all of the Fe1–Fe2 pairs at 3.79 Å and in all of the Fe3–Fe3 pairs at 3.79 Å.", "This is the lowest state found from 19 collinear starts. The list's distances and energies, per Fe, are from rougher runs with fewer k-points, on the structure relaxed from parallel spins. With the two compared states relaxed and with the full k-points, this state lies 18.2 meV per Fe below parallel spins. The list leaves out further states, from −14.9 up.", "The electrons with a U may settle in several states, and this is the lowest that a search found in this cell. The orbitals with a U have less symmetry than the starting structure, and the atoms were free to follow. A run that starts from free atoms' orbitals, with high parallel spins, ends instead in a metal. That lies 114 meV per atom above the lowest state that a search of the orbitals finds, with both on a starting guess that a learned potential had relaxed and DFT hadn't."]}}